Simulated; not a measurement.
{"formula": "Rb3K4NaBr8", "space_group": "R-3m", "property": "effective masses", "method": {"name": "r²SCAN+rVV10 without spin–orbit coupling or phonons, as the bare bands' conductivity masses, averaged over each edge's carriers at 300 K", "program": "The DFT code and BoltzTraP2 26.3.1", "known_error": "We have no test on bands as narrow as its holes', whose masses depend strongly on the functional, and whose real carriers often hop as small polarons, while in our tests the electrons' masses of 12 semiconductors were 8% off HSE06's."}, "notes": ["A carrier's mass is the harmonic mean over directions.", "The distance to the next band is the least at one k-point, among the states within 0.1 eV of the edge.", "The calculated cell is nearly 4 copies of a smaller one. That folds the bands, so the next band can be the same one, brought from another wavevector.", "The remaining notes are on the crystal's structure and ground state.", "The gap of a halide in r²SCAN+rVV10 is typically 25 to 35% too narrow, by our tests."], "structure": {"cell": {"a": 9.332, "c": 22.836}, "sites": [["Rb", "9d", 0.5, 0, 0.5], ["K", "3a", 0, 0, 0], ["K", "9e", 0.5, 0, 0], ["Na", "3b", 0, 0, 0.5], ["Br", "6c", 0, 0, 0.2546], ["Br", "18h", 0.158, 0.842, 0.5832]], "relaxed_in": "r²SCAN+rVV10", "starting_structure": "a calculated one from the Alexandria database"}, "values": {"electron_mass_mₑ": 0.39, "electron_density_of_states_mass_mₑ": 0.38, "effective_density_of_conduction_states_at_300_K_per_cm3": 5.9e+18, "distance_to_the_next_conduction_band_eV": 1.2, "hole_mass_mₑ": 3.1, "hole_masses_by_direction_mₑ": {"in the ab plane": 3.1, "along c": 3.1}, "hole_density_of_states_mass_mₑ": 5.6, "effective_density_of_valence_states_at_300_K_per_cm3": 3.3e+20, "distance_to_the_next_valence_band_eV": 0.0}, "ground_state": {"method": "r²SCAN+rVV10", "program": "dft", "energy_above_hull_meV_per_atom": 21, "magnetic_order": "none"}, "notes_on_the_results": {"notes": ["Three bands meet at the valence top, to within 5 meV."]}, "run_times": {"this_property": ["r²SCAN+rVV10 single point with band energies, 6 runs (16 atoms, 16 k-points): from 6 s (bands at 16 k-points) to 48 s (bands at 320 k-points) on 16 vCPUs (Intel Xeon), summing to 2.7 min.", "BoltzTraP2, band interpolation and Boltzmann transport (16 atoms, 18 bands, 261 irreducible k-points): 9 s on 4 vCPUs (AMD EPYC).", "Together these used 43 vCPU-minutes."]}}